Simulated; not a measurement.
{"formula": "ZnGa5O8", "space_group": "F-43m", "property": "plasma frequency and Fermi velocity", "method": {"name": "r²SCAN", "program": "The DFT code and BoltzTraP2 26.3.1", "known_error": "In our tests on 28 metals, its plasma frequencies missed the measured ones by 13% in the median and were mostly too high, most of all in the magnets Fe and FeSn, at 1.7 and 2.6 times the measured."}, "notes": ["BoltzTraP2 interpolated the bands from 56 irreducible k-points. The sums over the Fermi surface are at 300 K, without spin–orbit coupling. The plasma frequency is Drude's, unscreened. All electrons are taken to have one mean free path λ, which isn't calculated. Correlations that make electrons heavier are left out."], "structure": {"cell": {"a": 8.405}, "sites": [["Zn", "4a", 0, 0, 0], ["Ga", "4c", 0.25, 0.25, 0.25], ["Ga", "16e", 0.6262, 0.6262, 0.6262], ["O", "16e", 0.3855, 0.3855, 0.3855], ["O", "16e", 0.8631, 0.8631, 0.8631]], "relaxed_in": "r²SCAN", "starting_structure": "a calculated one from the Alexandria database"}, "values": {"plasma_frequency_eV": 2.99, "rms_fermi_velocity_1e5_m_per_s": 6.62, "resistivity_times_mean_free_path_1e-16_ohm_m2": 37.5}, "ground_state": {"method": "r²SCAN", "program": "dft", "energy_above_hull_meV_per_atom": 103, "magnetic_order": "none"}, "notes_on_the_results": {"notes": ["On their own k-mesh, these sums have 0.083 states per eV and atom at the Fermi level."]}, "run_times": {"this_property": ["r²SCAN single point with band energies, 2 runs (14 atoms, 7×7×7 k-mesh): 14 s (bands at 29 k-points) and 22 s (bands at 56 k-points) on 4 vCPUs (AMD EPYC).", "r²SCAN single point with band energies (14 atoms, 7×7×7 k-mesh, bands at 320 k-points): 16 s on 16 vCPUs (AMD EPYC).", "BoltzTraP2, band interpolation and Boltzmann transport, 2 runs (14 atoms, 1 band): 4 s (29 irreducible k-points) and 4 s (56 irreducible k-points) on 4 vCPUs (AMD EPYC).", "Together these used 7.2 vCPU-minutes."]}}